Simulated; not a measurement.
{"formula": "Mg4NiPd3", "space_group": "R-3m", "property": "optical response and colour of a metal", "method": {"name": "r²SCAN", "program": "dft", "known_error": "In our tests on 21 metals, its reflectance near 633 nm missed the measured one by 4 percentage points in the median, but by 19 to 28 in copper, TiN and AuAl₂, and in an earlier test by 38 in VN."}, "notes": ["The spectrum is that of independent particles, without local fields or spin–orbit coupling. The free electrons' damping isn't calculated, but taken as 0.1 eV. The transitions between bands are smeared by 0.1 eV, and their lifetimes, which would smooth peaks and dips, are left out.", "A reflectance is a flat surface's at normal incidence, and the colour is that of its mirror reflection in daylight. They and ε are means over polarisations. The film is free-standing and has that mean ε, and the sunlight is AM1.5G. The sphere is far smaller than the wavelength, and a value for a range is a mean over photon energy. The dip is the lowest clear local minimum from 390 to 750 nm, and its place is only rough.", "The lowest plasmon is taken as the first energy at which ε₁ rises through zero with an ε₂ under 2, or under 5 if that zero is sharp. The strongest peak of energy loss can lie far higher. Over 8 eV ε₁ often grazes zero, so the plasmon can be many eV wide, and another zero could have counted. Its energy hasn't been tested against measurement."], "structure": {"cell": {"a": 4.415, "c": 21.653}, "sites": [["Mg", "6c", 0, 0, 0.1234], ["Mg", "6c", 0, 0, 0.3736], ["Ni", "3a", 0, 0, 0], ["Pd", "3b", 0, 0, 0.5], ["Pd", "6c", 0, 0, 0.2507]], "relaxed_in": "r²SCAN", "starting_structure": "a calculated one from the Alexandria database"}, "values": {"unscreened_plasma_energy_of_free_electrons_eV": 6.77, "polarisation_of_plasmon_and_onset": "none, as they are those of the mean ε", "lowest_plasmon_eV": 14.54, "interband_onset_eV": null, "reflectance_percent": {"450 nm": 51, "550 nm": 66, "633 nm": 69, "650 nm": 69}, "permittivity_at_633_nm": {"ε1": -11, "ε2": 12}, "dip_in_reflectance": {"wavelength_nm": 440, "reflectance_percent": 49}, "interband_ε2": {"0.5 eV": 26, "0.75 eV": 13, "1 eV": 11, "1.25 eV": 13, "1.5 eV": 13, "2 eV": 11, "3 eV": 8.4, "5 eV": 3.8}, "plasmonic_quality_−ε1/ε2_at_633_nm": 0.94, "colour_CIELAB": {"L*": 85, "a*": -1, "b*": 12, "C*": 12}, "sunlight_absorbed_by_an_opaque_piece_percent": 27, "daylight_through_a_10_nm_film_percent": 38, "width_of_hyperbolic_range_eV": 0.0, "absorption_of_a_small_sphere_in_water_um2_per_um3": {"400 to 700 nm": 27, "700 to 1350 nm": 4.5}, "mean_interband_ε2_from_800_to_2500_nm": 14}, "ground_state": {"method": "r²SCAN", "program": "dft", "energy_above_hull_meV_per_atom": 30, "magnetic_order": "none"}, "notes_on_the_results": {"notes": ["The mean ε₁ first rises through zero at 7.10 eV, but with an ε₂ of 2.2 that is too damped to count as a plasmon. With such a loss a zero counts only if its width is under a fifth of its energy, and this one's width is 6.25 eV. The lowest zero that is sharp, or has little loss, is the plasmon at 14.54 eV.", "The mean ε₂ of the transitions between bands is already over 1 at 0.3 eV, the lowest energy that is looked at, so no onset is given. A clear window, in which it stays under 1 just above the plasmon, is looked for only where the plasmon lies under 5 eV.", "The absorption of a small sphere of it in water has no strong, clear peak between 0.5 and 5 eV, but rises to 125 μm² per μm³ by 5 eV. The sphere's plasmon needs ε₁ near −3.5 and a small ε₂."]}, "run_times": {"this_property": ["r²SCAN single point with independent-particle optics (8 atoms, 500 k-points, 116 bands, k·p interpolation between the k-points): 80 s on 4 vCPUs (AMD EPYC)."]}}